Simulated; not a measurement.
{"formula": "Te4O9", "space_group": "R-3", "property": "Seebeck coefficient against doping and temperature", "of": {"carriers": "holes"}, "method": {"name": "Boltzmann equation at a constant relaxation time, on r²SCAN's bands with spin–orbit coupling and without rVV10", "program": "The DFT code and BoltzTraP2 26.3.1"}, "notes": ["BoltzTraP2 interpolated the bands from 108 k-points that symmetry leaves distinct, and misses further points near the edges by about 1 meV.", "Each mass is that of one parabolic band with as many holes and the same conductivity or Seebeck coefficient.", "The values without an axis are for grains of all orientations side by side.", "While one sign of carrier conducts, the coefficient depends on how the relaxation time changes with energy, and not on its length. The second set of values has scattering in proportion to the density of states, which in doped crystals missed measurements by more, nearly always falling short, and sometimes had the wrong sign.", "Doping only moves the Fermi level in the static crystal's bands, which is crude at 10²¹ per cm³. Phonon drag and polarons are left out, and whether the crystal can be so doped or so heated isn't calculated.", "The remaining notes are on the crystal's structure and ground state.", "The gap in r²SCAN+rVV10 is typically 20 to 30% too narrow, by our tests."], "caution": "Some of these results are doubtful; see the notes after them.", "structure": {"cell": {"a": 9.327, "c": 14.464}, "sites": [["Te", "6c", 0, 0, 0.1817], ["Te", "18f", 0.0214, 0.2847, 0.5808], ["O", "18f", 0.0187, 0.1735, 0.2593], ["O", "18f", 0.0303, 0.7713, 0.5461], ["O", "18f", 0.0328, 0.1795, 0.9004]], "relaxed_in": "r²SCAN+rVV10", "starting_structure": "a measured one from the Crystallography Open Database"}, "values": {"net_doping_per_cm3": [1e+18, 1e+19, 1e+20, 1e+21], "seebeck_coefficient_microvolt_per_K": {"300 K": [713, 515, 318, 134], "600 K": [779, 581, 382, 186], "900 K": [808, 609, 411, 212]}, "seebeck_coefficient_with_scattering_by_density_of_states_microvolt_per_K": {"300 K": [663, 465, 270, 96], "600 K": [747, 549, 351, 161], "900 K": [787, 589, 390, 194]}, "seebeck_coefficient_by_axis_microvolt_per_K": {"a": {"300 K": [709, 510, 314, 130], "600 K": [774, 576, 378, 181], "900 K": [804, 605, 407, 208]}, "c": {"300 K": [724, 526, 329, 144], "600 K": [790, 592, 394, 197], "900 K": [816, 618, 419, 220]}}, "conductivity_over_relaxation_time_1e18_per_ohm_m_s": {"300 K": [0.011, 0.11, 1.1, 9.7], "600 K": [0.0082, 0.082, 0.81, 7.4], "900 K": [0.0063, 0.063, 0.63, 5.8]}, "conductivity_over_relaxation_time_by_axis_1e18_per_ohm_m_s": {"a": {"300 K": [0.012, 0.12, 1.2, 10], "600 K": [0.0087, 0.087, 0.86, 7.7], "900 K": [0.0066, 0.065, 0.65, 6.0]}, "c": {"300 K": [0.009, 0.09, 0.89, 8.3], "600 K": [0.0073, 0.073, 0.72, 6.8], "900 K": [0.0059, 0.059, 0.59, 5.5]}}, "fermi_level_below_the_valence_band_top_eV": {"300 K": [-0.16, -0.1, -0.04, 0.04], "600 K": [-0.37, -0.25, -0.13, 0.0], "900 K": [-0.6, -0.42, -0.24, -0.05]}, "conductivity_mass_in_electron_masses": {"300 K": [2.5, 2.5, 2.6, 2.9], "600 K": [3.4, 3.4, 3.5, 3.8], "900 K": [4.4, 4.5, 4.5, 4.8]}, "seebeck_mass_in_electron_masses": {"300 K": [5.5, 5.5, 5.4, 5.2], "600 K": [4.6, 4.6, 4.5, 4.2], "900 K": [3.8, 3.8, 3.8, 3.5]}, "highest_power_factor_over_relaxation_time_1e10_W_per_m_K2_s": {"300 K": 18, "600 K": 26, "900 K": 26}, "doping_at_that_power_factor_per_cm3": {"300 K": 6e+20, "600 K": 1e+21, "900 K": 1e+21}, "seebeck_coefficient_at_that_power_factor_microvolt_per_K": {"300 K": 168, "600 K": 189, "900 K": 212}, "gap_of_these_bands_eV": 2.82}, "ground_state": {"method": "r²SCAN+rVV10", "program": "dft", "energy_above_hull_meV_per_atom": 0, "magnetic_order": "none"}, "notes_on_the_results": {"notes": ["The bands have a gap of 2.82 eV, against a gap of 2.83 eV without spin–orbit coupling.", "Within 0.3 eV of their top, the valence bands have maxima at the zone-boundary point k = (0, 0.5, 1) (3 valleys), at the zone-boundary point k = (0, 0.5, 1) (3 valleys, 0.07 eV lower) and at a point near k = (0.23, −0.05, 1.38) (one valley, 0.19 eV lower). Here k is in the reciprocal axes of the conventional cell. Valleys with a barrier of under 15 meV between them count as one.", "The highest power factor is sought among the dopings of 10¹⁷ to 10²¹ per cm³ that give the coefficient the carriers' own sign, and leave the Fermi level within 0.5 eV of the gap. At 900 K it is still rising at one of those limits."], "on_the_method": {"known_error": "In our only tests with gaps over 1 eV in r²SCAN, on three oxides and TiCoSb, whose gaps reach 2.2 eV, it fell short of all 14 measured coefficients, typically by a third."}}, "run_times": {"this_property": ["r²SCAN single point (26 atoms, 32 k-points): 13 s on 4 vCPUs (AMD EPYC).", "r²SCAN single point (26 atoms, 5×5×5 k-mesh): 9 s on 16 vCPUs (AMD EPYC).", "r²SCAN single point with band energies, 3 runs (26 atoms, 32 k-points): from 9 s (bands at 25 k-points) to 11 s (bands at 48 k-points) on 16 vCPUs (AMD EPYC), summing to 29 s.", "r²SCAN+SOC single point with band energies, 2 runs (26 atoms, 32 k-points): 27 s (bands at 23 k-points) and 80 s (bands at 121 k-points) on 16 vCPUs (AMD EPYC).", "BoltzTraP2, band interpolation and Boltzmann transport (26 atoms, 17 bands, 108 irreducible k-points): 6 s on 4 vCPUs (AMD EPYC).", "BoltzTraP2, band interpolation and search for valleys (26 atoms, 17 bands, 108 irreducible k-points): 3 s on 4 vCPUs (AMD EPYC).", "Together these used 40 vCPU-minutes."]}}